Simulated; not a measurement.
{"formula": "RhAl7", "space_group": "Fm-3m", "property": "orbital make-up of the electronic states", "method": {"name": "r²SCAN, with Löwdin's projections of the states", "program": "our DFT code", "known_error": "In our tests on 61 crystals, our DFT code and VASP agreed within 0.05 eV on a centre and 1 point on a share nine times in ten, but another choice of orbitals often changes a share by 10 to 60% of itself, and typically moves a centre by 0.1 eV, or by 0.3 for an early metal's d and 0.7 for a metal's p."}, "notes": ["Our DFT code projects the states on free atoms' orbitals, made orthogonal by Löwdin's method, and our own script averages over energy, so counts and shares are approximate.", "A shell's centre is the mean energy of the middle 80% of its filled states, over all its element's atoms, and its marks are the means around their 10% and 90% points. Its count includes its share of the bonds, so a formally empty shell has one too.", "Energies are from the Fermi level, and states are counted down to −12 eV, or −17 for Al 3p. A shell may have gaps between its marks, so its centre is a mean and needn't be a level. Weight in a distant band can pull a mark far out, and the centre too.", "Densities of states are of both spins, and are converged to about 5%, except beside narrow peaks and in dips. Those at the Fermi level are averaged over about 0.1 eV, so beside a steep edge they take in its tail.", "The rest of the states lies in shells that aren't named, such as most elements' outer s, or in no orbital, as between the atoms. Most metals' empty p shells aren't projected on, so their neighbours' counts and shares take in part of that weight."], "structure": {"cell": {"a": 7.841}, "sites": [["Rh", "4a", 0, 0, 0], ["Al", "4b", 0.5, 0.5, 0.5], ["Al", "24d", 0, 0.25, 0.25]], "relaxed_in": "r²SCAN", "starting_structure": "a calculated one from the Alexandria database"}, "values": {"filled_shells": {"Rh 4d": {"electrons_per_atom": 8.5, "centre_eV": -2.96, "lower_mark_eV": -4.8, "upper_mark_eV": -1.1}, "Al 3p": {"electrons_per_atom": 2.1, "centre_eV": -4.56, "lower_mark_eV": -9.1, "upper_mark_eV": -0.9}}, "states_at_the_fermi_level_per_eV_per_atom": 0.38, "mean_states_per_eV_per_atom_in_ranges_from_the_fermi_level": {"−1.5 to 0 eV": 0.42, "−0.3 to 0 eV": 0.33, "0 to 0.3 eV": 0.4, "0 to 1.5 eV": 0.33}, "shares_at_the_fermi_level_percent": {"Al 3p": 54, "Rh 4d": 15, "the rest": 32}, "states_at_the_fermi_level_per_eV_per_atom_of_its_element": {"Rh 4d": 0.44, "Al 3p": 0.23}}, "ground_state": {"method": "r²SCAN", "program": "our DFT code", "energy_above_hull_meV_per_atom": 104, "magnetic_order": "none"}, "notes_on_the_results": {"notes": ["Within 1.5 eV of the Fermi level the density of states, per eV and atom and averaged over about 0.1 eV, is highest (0.50) at −0.90 eV. Within 1.5 eV of the Fermi level it is lowest (0.27) at +0.80 eV."]}, "run_times": {"this_property": ["Our DFT code, r²SCAN single point with density of states (8 atoms, 8×8×8 k-mesh, 15×15×15 k-mesh for the density of states): 11 s on 4 vCPUs (Intel Xeon)."]}}